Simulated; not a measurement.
{"material": "Pt₃Sn on InGaP₂(001)", "family": "metallic compounds on III–V and II–VI semiconductors", "design": {"semiconductor": "InGaP2", "face": "(001)", "contact": "Pt3Sn"}, "name": "Pt₃Sn on InGaP₂(001)", "semiconductor": "InGaP2", "semiconductor_face": "(001)", "contact": "Pt3Sn", "contact_structure": "relaxed from COD 1523555", "contact_space_group": "Pm-3m", "spin": "none, so any magnetic order is left out", "terminating_element": null, "segregated_element": null, "method": "Periodic cells of alternating semiconductor and contact, each with two interfaces and its own orientation of the contact, which takes the strain. The learned potential PET-MAD chose each cell's endings and arrangement. Our DFT code then relaxed all but the semiconductor's middle in r²SCAN (with that build's own PAW datasets, at 570 eV). That build's own runs of the bulk crystals set its energies and levels against tables of the crystals' lattices, energies of formation and HSE06 band edges. Those tables and the comparison with measurements were made beforehand, with older builds of our DFT code. A barrier joins r²SCAN's Fermi level to the bulk's HSE06 band edges through the electrostatic potential in that middle, with spin–orbit coupling in the valence edge. It and the interface energy are means of the cell's two interfaces. The interface energy is against the bulk semiconductor and the strained contact, whose strain energy is the learned potential's, at the chemical potentials given, which are in the middle of any range that is left free, and against the pure element for any added atoms. That with no reservoir has each cell at the potentials that favour it least, of those that the two crystals allow with the difference between the two mixed elements held as given. A relaxation has settled once its forces are under 0.12 eV/Å and the next step promises under 0.03 eV, or once they are under 0.35 eV/Å and two steps have gained under 0.03 eV.", "check_against_measurements": {"summary": "This method failed its comparison with measurements on such contacts. Against 47 published barriers of cleanly laid contacts on III–V crystals, nearly all pure metals and two on an antimony-covered face, it was 0.30 eV off (root mean square), and 0.19 eV too low on average. The difference between two contacts on one crystal was 0.22 eV off, which is worse than the 0.17 eV of predicting none, though the difference between two semiconductors under one metal did beat that. These compounds, the ordered alloys and interface energies are unchecked. So these values are this method's, and aren't known to be a real contact's.", "properties": {}}, "notes": ["every interface is clean and at 0 K; the search lets the outer 3 to 4 Å of each crystal mix, which for a reactive metal can take up most or all of the contact, as that may be only 11 Å thick", "the search is short and can miss the lowest arrangement, and the barriers have no image lowering or band bending", "the k-mesh is shifted to leave out the zone's centre, so states at a band's very edge aren't sampled; a negative barrier means that the Fermi level lies in the band, and its size is rough", "VASP supplied the band edges' small steps from the k-mesh to the true extrema, and the spin–orbit shift", "the two mixed elements' chemical potentials differ as the energies of formation of InP and GaP do, or as nearly as the contact allows", "InGaP₂ is an ordered crystal, which stands for the alloy with equal parts"], "caution": "Some of these results are doubtful; see the notes after them.", "electron_barrier_eV": 0.95, "hole_barrier_eV": 0.78, "hse06_band_gap_eV": 1.73, "interface_energy_J_per_m2": 0.1, "interface_energy_with_no_reservoir_J_per_m2": 0.47, "values_are": "means over the cells", "cells_without_a_result": 0, "barrier_standard_error_eV": 0.15, "barrier_standard_error_is": "from the difference between a cell's two interfaces", "chemical_potentials_against_the_elements_eV": {"In": -0.35, "Ga": -0.64, "P": -0.35, "Pt": -0.28, "Sn": -0.85}, "cells": [{"contact_face": "(100)", "contact_strains_percent": [-0.6, -0.6], "area_angstrom2": 64.1, "formula": "Ga16In16P36Pt40Sn12", "electron_barrier_eV": 0.98, "hole_barrier_eV": 0.76, "interface_energy_J_per_m2": -0.1, "rough_electron_barriers_at_the_semiconductors_upper_and_lower_faces_from_the_field_in_its_middle_eV": [1.26, 0.69], "k_mesh": [4, 4, 1], "largest_force_eV_per_angstrom": 0.062, "relaxation_settled": true, "thickest_mixed_layer_angstrom": 1.0, "contact_atoms": 52, "contact_atoms_over_3.6_angstrom_from_the_semiconductors": 28, "structure_from_the_learned_potential": {"lattice_angstrom": [[8.004, 0.0, 0.0], [0.0, 8.004, 0.0], [-2.075, -0.006, 37.819]], "species": ["Sn", "Sn", "Sn", "Sn", "Pt", "Pt", "Pt", "Pt", "Pt", "Pt", "P", "P", "P", "Pt", "Pt", "Pt", "Pt", "P", "Pt", "Pt", "In", "In", "In", "In", "P", "P", "P", "P", "Ga", "Ga", "Ga", "Ga", "P", "P", "P", "P", "In", "In", "In", "In", "P", "P", "P", "P", "Ga", "Ga", "Ga", "Ga", "P", "P", "P", "P", "In", "In", "In", "In", "P", "P", "P", "P", "Ga", "Ga", "Ga", "Ga", "P", "P", "P", "P", "In", "In", "In", "In", "P", "P", "P", "P", "Ga", "Ga", "Ga", "Ga", "P", "P", "P", "P", "Pt", "Pt", "Pt", "Pt", "Pt", "Pt", "Pt", "Pt", "Sn", "Sn", "Sn", "Sn", "Pt", "Pt", "Pt", "Pt", "Pt", "Pt", "Pt", "Pt", "Pt", "Sn", "Pt", "Sn", "Pt", "Sn", "Pt", "Sn", "Pt", "Pt", "Pt", "Pt", "Pt", "Pt", "Pt", "Pt"], "cartesian_positions_angstrom": [[2.017, 5.994, -15.26], [2.022, 1.99, -15.247], [6.088, 1.964, -15.265], [6.093, 6.019, -15.251], [4.226, 7.99, -15.329], [4.201, 3.997, -15.128], [0.054, 3.976, -15.09], [0.021, 7.99, -15.101], [3.899, 1.851, -13.358], [3.861, 6.13, -13.353], [7.498, 0.068, -12.826], [0.412, 4.064, -12.8], [4.69, 3.987, -12.653], [6.658, 2.568, -12.418], [6.58, 5.416, -12.382], [1.186, 6.563, -12.326], [1.263, 1.434, -12.281], [3.128, 7.99, -12.078], [2.51, 3.996, -11.854], [5.436, 7.99, -11.812], [6.0, 1.764, -9.911], [2.013, 5.72, -9.878], [5.994, 6.257, -9.878], [2.015, 2.323, -9.839], [8.003, 6.002, -8.349], [7.992, 2.012, -8.347], [4.003, 6.003, -8.333], [4.022, 2.016, -8.335], [0.036, 0.006, -7.023], [-0.036, 4.008, -7.013], [4.005, 8.012, -7.028], [4.008, 4.009, -7.015], [6.022, -0.002, -5.734], [5.99, 4.003, -5.705], [2.02, 8.004, -5.716], [1.988, 4.0, -5.73], [6.003, 6.003, -4.164], [6.003, 2.001, -4.164], [2.001, 6.003, -4.164], [2.001, 2.001, -4.164], [8.004, 6.003, -2.616], [0.0, 2.001, -2.616], [4.002, 6.003, -2.616], [4.002, 2.001, -2.616], [0.0, 0.0, -1.308], [0.0, 4.002, -1.308], [4.002, 8.004, -1.308], [4.002, 4.002, -1.308], [6.003, 0.0, -0.0], [6.003, 4.002, -0.0], [2.001, 8.004, -0.0], [2.001, 4.002, -0.0], [6.003, 6.003, 1.549], [6.003, 2.001, 1.549], [2.001, 6.003, 1.549], [2.001, 2.001, 1.549], [8.004, 6.003, 3.098], [0.0, 2.001, 3.098], [4.002, 6.003, 3.098], [4.002, 2.001, 3.098], [0.0, 0.0, 4.406], [0.0, 4.002, 4.406], [4.002, 8.004, 4.406], [4.002, 4.002, 4.406], [6.003, -0.005, 5.704], [6.003, 3.997, 5.704], [2.001, 7.999, 5.704], [2.001, 3.997, 5.704], [2.0, 1.996, 7.272], [6.002, 1.996, 7.272], [2.0, 5.998, 7.272], [6.001, 5.998, 7.272], [4.001, 1.99, 8.811], [-0.001, 1.989, 8.81], [-0.002, 5.991, 8.811], [4.0, 5.99, 8.812], [4.0, 3.989, 10.138], [-0.002, 7.991, 10.135], [4.0, 7.991, 10.135], [-0.002, 3.988, 10.134], [1.996, 3.988, 11.463], [1.999, 7.99, 11.462], [6.0, 7.99, 11.462], [6.003, 3.988, 11.464], [1.995, 1.986, 12.609], [1.996, 5.989, 12.609], [6.005, 1.985, 12.609], [6.004, 5.989, 12.609], [2.04, 7.991, 14.511], [5.958, 7.991, 14.509], [2.005, 3.989, 14.511], [5.992, 3.989, 14.507], [-0.001, 1.986, 14.427], [-0.001, 5.995, 14.426], [4.0, 5.987, 14.43], [4.0, 1.995, 14.428], [0.0, 7.988, 16.473], [2.005, 5.99, 16.484], [0.001, 3.987, 16.516], [2.005, 1.985, 16.485], [3.998, 7.989, 16.594], [5.999, 5.988, 16.475], [4.001, 3.986, 16.551], [5.998, 1.986, 16.476], [1.912, 7.989, 18.553], [0.003, 5.98, 18.536], [1.974, 3.989, 18.562], [0.003, 1.997, 18.533], [6.078, 7.99, 18.519], [3.998, 5.975, 18.524], [6.041, 3.991, 18.542], [3.997, 2.001, 18.526], [-0.021, 7.99, 20.653], [1.997, 5.965, 20.605], [0.003, 3.986, 20.658], [1.993, 2.006, 20.604], [4.027, 7.988, 20.426], [6.0, 5.989, 20.583], [4.032, 3.987, 20.553], [6.002, 1.984, 20.577]]}, "structure_relaxed_in_r2scan": {"lattice_angstrom": [[8.004, 0.0, 0.0], [0.0, 8.004, 0.0], [-2.048, -0.007, 37.833]], "species": ["Sn", "Sn", "Sn", "Sn", "Pt", "Pt", "Pt", "Pt", "Pt", "Pt", "P", "P", "P", "Pt", "Pt", "Pt", "Pt", "P", "Pt", "Pt", "In", "In", "In", "In", "P", "P", "P", "P", "Ga", "Ga", "Ga", "Ga", "P", "P", "P", "P", "In", "In", "In", "In", "P", "P", "P", "P", "Ga", "Ga", "Ga", "Ga", "P", "P", "P", "P", "In", "In", "In", "In", "P", "P", "P", "P", "Ga", "Ga", "Ga", "Ga", "P", "P", "P", "P", "In", "In", "In", "In", "P", "P", "P", "P", "Ga", "Ga", "Ga", "Ga", "P", "P", "P", "P", "Pt", "Pt", "Pt", "Pt", "Pt", "Pt", "Pt", "Pt", "Sn", "Sn", "Sn", "Sn", "Pt", "Pt", "Pt", "Pt", "Pt", "Pt", "Pt", "Pt", "Pt", "Sn", "Pt", "Sn", "Pt", "Sn", "Pt", "Sn", "Pt", "Pt", "Pt", "Pt", "Pt", "Pt", "Pt", "Pt"], "cartesian_positions_angstrom": [[1.983, 6.014, -15.248], [1.989, 1.988, -15.235], [6.056, 1.982, -15.227], [6.056, 6.016, -15.226], [4.177, 7.995, -15.356], [4.148, 4.0, -15.184], [0.008, 3.996, -15.197], [-0.03, 8.003, -15.188], [3.911, 1.89, -13.384], [3.88, 6.101, -13.381], [7.527, 0.024, -12.914], [0.409, 4.053, -12.922], [4.693, 3.988, -12.496], [6.675, 2.602, -12.379], [6.601, 5.382, -12.358], [1.203, 6.565, -12.308], [1.267, 1.378, -12.276], [3.159, 7.985, -12.079], [2.478, 3.977, -11.903], [5.456, 7.996, -11.894], [5.996, 1.726, -9.932], [2.025, 5.666, -9.889], [5.99, 6.292, -9.908], [2.025, 2.328, -9.864], [8.005, 6.006, -8.364], [7.996, 2.0, -8.362], [4.009, 6.005, -8.344], [4.024, 2.003, -8.345], [0.036, 0.0, -7.032], [-0.044, 4.004, -7.033], [4.013, 8.007, -7.032], [4.008, 4.004, -7.031], [6.023, -0.001, -5.727], [5.987, 4.003, -5.707], [2.022, 8.005, -5.718], [1.985, 4.002, -5.736], [6.003, 6.003, -4.164], [6.003, 2.001, -4.164], [2.001, 6.003, -4.164], [2.001, 2.001, -4.164], [8.004, 6.003, -2.616], [0.0, 2.001, -2.616], [4.002, 6.003, -2.616], [4.002, 2.001, -2.616], [0.0, 0.0, -1.308], [0.0, 4.002, -1.308], [4.002, 8.004, -1.308], [4.002, 4.002, -1.308], [6.003, 0.0, 0.0], [6.003, 4.002, 0.0], [2.001, 8.004, 0.0], [2.001, 4.002, 0.0], [6.003, 6.003, 1.549], [6.003, 2.001, 1.549], [2.001, 6.003, 1.549], [2.001, 2.001, 1.549], [8.004, 6.003, 3.098], [0.0, 2.001, 3.098], [4.002, 6.003, 3.098], [4.002, 2.001, 3.098], [0.0, 0.0, 4.406], [0.0, 4.002, 4.406], [4.002, 8.004, 4.406], [4.002, 4.002, 4.406], [6.003, -0.004, 5.719], [6.003, 3.998, 5.72], [2.001, 8.0, 5.719], [2.001, 3.998, 5.72], [2.001, 1.996, 7.278], [6.002, 1.996, 7.278], [2.001, 5.999, 7.278], [6.002, 5.999, 7.278], [4.001, 1.993, 8.832], [-0.001, 1.992, 8.831], [-0.0, 5.996, 8.831], [4.001, 5.995, 8.832], [4.0, 3.994, 10.161], [0.002, 7.996, 10.159], [4.001, 7.996, 10.16], [-0.0, 3.994, 10.156], [1.998, 3.992, 11.476], [2.003, 7.994, 11.478], [6.002, 7.994, 11.478], [6.003, 3.992, 11.477], [1.99, 1.992, 12.587], [1.99, 5.992, 12.586], [6.013, 1.991, 12.581], [6.013, 5.993, 12.581], [2.04, 7.993, 14.475], [5.968, 7.993, 14.469], [2.005, 3.991, 14.48], [5.992, 3.991, 14.467], [-0.0, 1.994, 14.446], [-0.0, 5.987, 14.446], [4.001, 5.991, 14.443], [4.001, 1.991, 14.443], [0.01, 7.993, 16.439], [2.007, 5.994, 16.467], [0.005, 3.99, 16.501], [2.01, 1.987, 16.467], [3.998, 7.991, 16.577], [5.997, 5.99, 16.445], [3.994, 3.991, 16.524], [5.995, 1.99, 16.445], [1.902, 7.992, 18.532], [-0.003, 5.974, 18.542], [1.979, 3.989, 18.536], [-0.002, 2.006, 18.541], [6.099, 7.99, 18.48], [4.0, 5.987, 18.522], [6.023, 3.988, 18.5], [4.0, 1.993, 18.521], [-0.02, 7.993, 20.638], [2.01, 5.966, 20.588], [0.013, 3.991, 20.63], [2.007, 2.012, 20.592], [4.032, 7.995, 20.42], [6.0, 5.992, 20.536], [4.038, 3.988, 20.531], [6.005, 1.988, 20.535]]}}, {"contact_face": "(100)", "contact_strains_percent": [-0.6, -0.6], "area_angstrom2": 80.1, "formula": "Ga20In20P45Pt54Sn15", "electron_barrier_eV": 0.93, "hole_barrier_eV": 0.81, "interface_energy_J_per_m2": 0.29, "rough_electron_barriers_at_the_semiconductors_upper_and_lower_faces_from_the_field_in_its_middle_eV": [0.99, 0.87], "k_mesh": [4, 4, 1], "largest_force_eV_per_angstrom": 0.19, "relaxation_settled": true, "thickest_mixed_layer_angstrom": 2.3, "contact_atoms": 69, "contact_atoms_over_3.6_angstrom_from_the_semiconductors": 34, "structure_from_the_learned_potential": {"lattice_angstrom": [[4.002, 8.004, 0.0], [-8.004, 4.002, 0.0], [0.734, 1.453, 38.072]], "species": ["Sn", "Sn", "Sn", "Sn", "Sn", "Pt", "Pt", "Pt", "Pt", "Pt", "Pt", "Pt", "Pt", "P", "P", "P", "P", "Pt", "Pt", "Pt", "P", "Pt", "Pt", "Pt", "In", "In", "In", "In", "In", "P", "P", "P", "P", "P", "Ga", "Ga", "Ga", "Ga", "Ga", "P", "P", "P", "P", "P", "In", "In", "In", "In", "In", "P", "P", "P", "P", "P", "Ga", "Ga", "Ga", "Ga", "Ga", "P", "P", "P", "P", "P", "In", "In", "In", "In", "In", "P", "P", "P", "P", "P", "Ga", "Ga", "Ga", "Ga", "Ga", "P", "P", "P", "P", "P", "In", "In", "In", "In", "In", "P", "P", "P", "P", "P", "Ga", "Ga", "Ga", "Pt", "Pt", "Pt", "P", "P", "P", "Pt", "Ga", "Ga", "Pt", "P", "P", "Pt", "Pt", "Pt", "Pt", "Pt", "Pt", "Pt", "Pt", "Pt", "Pt", "Sn", "Sn", "Sn", "Sn", "Sn", "Pt", "Pt", "Pt", "Pt", "Pt", "Pt", "Pt", "Pt", "Pt", "Pt", "Sn", "Sn", "Sn", "Sn", "Sn", "Pt", "Pt", "Pt", "Pt", "Pt", "Pt", "Pt", "Pt", "Pt", "Pt", "Pt", "Pt", "Pt", "Pt", "Pt"], "cartesian_positions_angstrom": [[1.04, 6.172, -15.044], [-1.392, 9.245, -15.123], [0.053, 0.431, -15.06], [-2.348, 3.603, -14.936], [-4.682, 6.912, -14.955], [-5.28, 4.058, -14.937], [0.4, 3.527, -14.872], [-1.906, 6.45, -14.85], [-4.078, 9.616, -14.868], [-1.088, 1.844, -13.192], [0.261, 9.148, -12.982], [-3.63, 5.203, -12.985], [-6.328, 5.938, -12.993], [-1.034, 7.269, -12.855], [-4.85, 3.156, -12.775], [0.333, 4.132, -12.548], [-3.828, 9.473, -12.577], [1.065, 6.475, -12.355], [-2.977, 11.482, -11.808], [-5.53, 8.204, -11.709], [2.698, 8.123, -11.652], [-1.706, 3.942, -11.613], [-2.873, 7.51, -11.63], [-4.23, 3.461, -10.602], [-5.85, 5.824, -10.226], [-2.166, 9.526, -9.96], [-1.829, 1.936, -9.86], [1.987, 5.918, -9.763], [-2.064, 5.77, -9.77], [-4.017, 2.076, -8.463], [0.2, 2.002, -8.393], [-0.038, 5.993, -8.285], [-4.089, 6.013, -8.296], [-3.994, 10.013, -8.266], [-4.024, 4.021, -7.019], [-4.04, 8.007, -6.994], [0.05, 0.051, -7.04], [0.029, 3.957, -7.022], [-0.009, 8.029, -7.05], [-5.996, 3.992, -5.692], [1.991, 4.003, -5.682], [2.012, 8.025, -5.75], [-1.998, 3.987, -5.733], [-2.003, 8.012, -5.725], [-2.001, 10.005, -4.164], [-6.003, 6.003, -4.164], [2.001, 6.003, -4.164], [-2.001, 2.001, -4.164], [-2.001, 6.003, -4.164], [0.0, 10.005, -2.616], [-4.002, 6.003, -2.616], [-4.002, 10.005, -2.616], [0.0, 2.001, -2.616], [0.0, 6.003, -2.616], [-4.002, 4.002, -1.308], [-4.002, 8.004, -1.308], [0.0, 0.0, -1.308], [0.0, 4.002, -1.308], [0.0, 8.004, -1.308], [-6.003, 4.002, -0.0], [2.001, 4.002, -0.0], [2.001, 8.004, -0.0], [-2.001, 4.002, -0.0], [-2.001, 8.004, -0.0], [-2.001, 10.005, 1.549], [-6.003, 6.003, 1.549], [2.001, 6.003, 1.549], [-2.001, 2.001, 1.549], [-2.001, 6.003, 1.549], [0.0, 10.005, 3.098], [-4.002, 6.003, 3.098], [-4.002, 10.005, 3.098], [0.0, 2.001, 3.098], [0.0, 6.003, 3.098], [-4.002, 4.002, 4.406], [-4.002, 8.004, 4.406], [0.0, 0.0, 4.406], [0.0, 4.002, 4.406], [0.0, 8.004, 4.406], [-6.008, 3.94, 5.682], [2.039, 4.037, 5.717], [2.007, 8.0, 5.708], [-2.027, 4.047, 5.69], [-2.01, 7.958, 5.763], [-5.97, 5.968, 7.165], [-2.094, 2.037, 7.198], [-1.958, 9.976, 7.304], [2.023, 6.035, 7.316], [-2.097, 5.964, 7.385], [-0.031, 2.421, 8.615], [0.012, 5.794, 8.834], [-3.944, 10.271, 8.885], [0.028, 9.94, 8.882], [-4.139, 5.604, 8.918], [-7.665, 4.419, 9.613], [-0.062, 7.845, 9.902], [-5.205, 7.241, 10.276], [0.304, 3.987, 10.363], [-3.64, 3.72, 10.408], [-4.043, 9.34, 10.999], [-2.09, 8.059, 11.299], [-1.821, 4.629, 11.373], [1.863, 6.853, 11.552], [-6.849, 5.568, 11.601], [-2.963, 2.264, 12.315], [-4.545, 4.954, 12.38], [-0.01, 8.004, 12.471], [1.313, 4.892, 12.471], [-3.28, 11.507, 12.488], [-2.334, 6.345, 12.809], [-4.962, 7.459, 12.881], [2.702, 8.494, 12.971], [-0.615, 3.511, 13.014], [-2.164, 9.637, 13.091], [-4.359, 5.505, 14.858], [1.263, 4.726, 14.865], [-3.492, 11.3, 14.902], [-2.088, 2.319, 14.94], [-1.182, 7.879, 15.017], [-4.735, 2.789, 15.055], [0.878, 1.975, 14.962], [-1.537, 5.091, 15.095], [1.532, 7.457, 15.073], [-3.875, 8.445, 15.082], [-5.933, 4.378, 17.055], [-0.331, 3.491, 17.04], [-2.785, 6.772, 17.023], [2.849, 5.952, 16.943], [0.447, 9.134, 17.002], [-0.752, 0.739, 16.953], [-3.135, 3.964, 17.023], [-5.55, 7.152, 16.978], [0.018, 6.283, 17.039], [-2.328, 9.594, 17.041], [0.857, 1.966, 19.058], [-1.541, 5.126, 19.076], [-3.946, 8.349, 19.052], [1.654, 7.537, 19.056], [-4.734, 2.748, 19.072], [-3.609, 11.156, 19.012], [-1.98, 2.304, 19.07], [-4.304, 5.593, 19.05], [1.312, 4.767, 19.044], [-1.124, 7.922, 19.033], [-5.946, 4.349, 20.988], [-0.35, 3.543, 21.088], [-2.764, 6.757, 21.154], [2.863, 5.941, 21.144], [0.475, 9.101, 21.152], [-0.729, 0.75, 21.113], [-3.114, 3.957, 21.147], [-5.572, 7.181, 21.122], [0.019, 6.34, 21.07], [-2.35, 9.526, 20.998]]}, "structure_relaxed_in_r2scan": {"lattice_angstrom": [[4.002, 8.004, 0.0], [-8.004, 4.002, 0.0], [0.798, 1.475, 38.087]], "species": ["Sn", "Sn", "Sn", "Sn", "Sn", "Pt", "Pt", "Pt", "Pt", "Pt", "Pt", "Pt", "Pt", "P", "P", "P", "P", "Pt", "Pt", "Pt", "P", "Pt", "Pt", "Pt", "In", "In", "In", "In", "In", "P", "P", "P", "P", "P", "Ga", "Ga", "Ga", "Ga", "Ga", "P", "P", "P", "P", "P", "In", "In", "In", "In", "In", "P", "P", "P", "P", "P", "Ga", "Ga", "Ga", "Ga", "Ga", "P", "P", "P", "P", "P", "In", "In", "In", "In", "In", "P", "P", "P", "P", "P", "Ga", "Ga", "Ga", "Ga", "Ga", "P", "P", "P", "P", "P", "In", "In", "In", "In", "In", "P", "P", "P", "P", "P", "Ga", "Ga", "Ga", "Pt", "Pt", "Pt", "P", "P", "P", "Pt", "Ga", "Ga", "Pt", "P", "P", "Pt", "Pt", "Pt", "Pt", "Pt", "Pt", "Pt", "Pt", "Pt", "Pt", "Sn", "Sn", "Sn", "Sn", "Sn", "Pt", "Pt", "Pt", "Pt", "Pt", "Pt", "Pt", "Pt", "Pt", "Pt", "Sn", "Sn", "Sn", "Sn", "Sn", "Pt", "Pt", "Pt", "Pt", "Pt", "Pt", "Pt", "Pt", "Pt", "Pt", "Pt", "Pt", "Pt", "Pt", "Pt"], "cartesian_positions_angstrom": [[0.977, 6.167, -15.05], [-1.439, 9.261, -15.106], [-0.051, 0.446, -15.038], [-2.406, 3.594, -14.926], [-4.736, 6.878, -14.944], [-5.38, 4.048, -14.955], [0.324, 3.522, -14.876], [-1.944, 6.465, -14.884], [-4.166, 9.623, -14.894], [-1.163, 1.85, -13.149], [0.197, 9.134, -12.964], [-3.678, 5.173, -13.017], [-6.402, 5.956, -12.978], [-1.078, 7.238, -12.895], [-4.887, 3.157, -12.79], [0.325, 4.102, -12.555], [-3.864, 9.471, -12.626], [1.037, 6.5, -12.36], [-3.027, 11.454, -11.847], [-5.546, 8.206, -11.736], [2.687, 8.125, -11.625], [-1.701, 4.008, -11.586], [-2.895, 7.515, -11.661], [-4.213, 3.439, -10.621], [-5.832, 5.778, -10.241], [-2.142, 9.514, -10.002], [-1.802, 1.98, -9.841], [2.034, 5.916, -9.772], [-2.005, 5.885, -9.756], [-4.002, 2.05, -8.469], [0.231, 2.004, -8.386], [0.021, 6.003, -8.277], [-4.074, 6.002, -8.311], [-3.955, 10.008, -8.274], [-4.009, 4.003, -7.036], [-4.029, 7.996, -7.004], [0.056, 0.05, -7.036], [0.042, 3.958, -7.019], [0.018, 8.026, -7.034], [-5.983, 3.992, -5.698], [2.003, 4.003, -5.682], [2.03, 8.024, -5.741], [-1.988, 3.99, -5.739], [-1.993, 8.01, -5.732], [-2.001, 10.005, -4.164], [-6.003, 6.003, -4.164], [2.001, 6.003, -4.164], [-2.001, 2.001, -4.164], [-2.001, 6.003, -4.164], [0.0, 10.005, -2.616], [-4.002, 6.003, -2.616], [-4.002, 10.005, -2.616], [0.0, 2.001, -2.616], [0.0, 6.003, -2.616], [-4.002, 4.002, -1.308], [-4.002, 8.004, -1.308], [0.0, 0.0, -1.308], [0.0, 4.002, -1.308], [0.0, 8.004, -1.308], [-6.003, 4.002, 0.0], [2.001, 4.002, 0.0], [2.001, 8.004, 0.0], [-2.001, 4.002, 0.0], [-2.001, 8.004, 0.0], [-2.001, 10.005, 1.549], [-6.003, 6.003, 1.549], [2.001, 6.003, 1.549], [-2.001, 2.001, 1.549], [-2.001, 6.003, 1.549], [0.0, 10.005, 3.098], [-4.002, 6.003, 3.098], [-4.002, 10.005, 3.098], [0.0, 2.001, 3.098], [0.0, 6.003, 3.098], [-4.002, 4.002, 4.406], [-4.002, 8.004, 4.406], [0.0, 0.0, 4.406], [0.0, 4.002, 4.406], [0.0, 8.004, 4.406], [-6.01, 3.941, 5.681], [2.039, 4.034, 5.728], [2.007, 8.002, 5.7], [-2.029, 4.053, 5.695], [-2.007, 7.951, 5.767], [-5.967, 5.955, 7.173], [-2.091, 2.033, 7.186], [-1.93, 9.97, 7.291], [2.033, 6.048, 7.311], [-2.074, 5.96, 7.401], [-0.038, 2.386, 8.625], [0.037, 5.814, 8.845], [-3.916, 10.266, 8.867], [0.051, 9.947, 8.885], [-4.141, 5.622, 8.924], [-7.648, 4.41, 9.637], [-0.046, 7.861, 9.888], [-5.24, 7.236, 10.258], [0.314, 3.954, 10.372], [-3.704, 3.708, 10.438], [-4.05, 9.28, 10.943], [-2.093, 8.073, 11.255], [-1.85, 4.613, 11.322], [1.87, 6.835, 11.541], [-6.881, 5.571, 11.666], [-2.951, 2.282, 12.358], [-4.544, 4.983, 12.397], [-0.01, 8.006, 12.446], [1.288, 4.921, 12.46], [-3.243, 11.532, 12.583], [-2.33, 6.349, 12.739], [-5.03, 7.456, 12.897], [2.711, 8.463, 12.952], [-0.656, 3.568, 13.012], [-2.235, 9.578, 13.068], [-4.381, 5.499, 14.89], [1.278, 4.747, 14.879], [-3.449, 11.281, 14.956], [-2.053, 2.311, 14.948], [-1.189, 7.918, 15.029], [-4.717, 2.772, 15.017], [0.853, 1.984, 14.975], [-1.552, 5.137, 15.054], [1.502, 7.471, 15.038], [-3.883, 8.435, 15.07], [-5.912, 4.381, 17.09], [-0.341, 3.522, 17.086], [-2.791, 6.801, 17.031], [2.848, 5.961, 16.921], [0.473, 9.156, 17.013], [-0.754, 0.746, 16.967], [-3.112, 3.983, 16.989], [-5.563, 7.155, 16.986], [0.009, 6.302, 17.021], [-2.323, 9.612, 17.077], [0.85, 1.969, 19.053], [-1.54, 5.144, 19.087], [-3.933, 8.346, 19.077], [1.654, 7.552, 19.072], [-4.735, 2.769, 19.073], [-3.653, 11.141, 19.027], [-2.015, 2.332, 19.107], [-4.274, 5.587, 19.044], [1.348, 4.8, 19.041], [-1.093, 7.944, 19.038], [-5.948, 4.356, 20.975], [-0.338, 3.557, 21.086], [-2.747, 6.79, 21.152], [2.877, 5.935, 21.192], [0.468, 9.124, 21.178], [-0.718, 0.762, 21.115], [-3.114, 4.0, 21.183], [-5.575, 7.173, 21.102], [0.024, 6.342, 21.07], [-2.341, 9.559, 21.014]]}}], "notes_on_the_results": {"notes": ["in cells 1 and 2 the two interfaces together are rich in the semiconductor's anions, as the search could choose among a face's endings and add atoms; a real contact with fewer to draw on could have another barrier", "in 1 of its 2 cells the two crystals have mixed, so the interface isn't abrupt: the barrier there is that of the mixed layer found, and not of the contact's own crystal and face, and the interface energy includes the heat of that reaction, as far as this thin cell and short search let it go", "the search could add or remove atoms at the chemical potentials given, as if from a reservoir, and the interface energy includes what that gained; had the two crystals been their only source, with pure elements left over or the alloy's proportions shifted, the same cells would give 0.47 J/m², or less if those elements reacted in turn", "along (001) this ordered alloy is a stack of pure planes, and the search tried only three of each face's four endings, so which parent compound's layer meets the contact, and a surplus of up to a plane, may come from that limit or from only a slight preference"]}, "run_times": ["structure search with the learned potential PET-MAD, 3 runs (120 to 154 atoms): 419 to 602 s each on 16 vCPUs (Intel Xeon).", "r²SCAN relaxation of a contact's cell in our DFT code (120 atoms): 127 s on 16 vCPUs (AMD EPYC).", "r²SCAN single point of a contact's cell in our DFT code, 2 runs (120 to 154 atoms): 160 to 162 s each on 32 vCPUs (AMD EPYC, Intel Xeon).", "r²SCAN single point of the bulk semiconductor in our DFT code (4 atoms): 11 s on 16 vCPUs (Intel Xeon).", "r²SCAN single points of the bulk references in our DFT code, 5 runs (1 to 4 atoms): 6 to 32 s each on 8 vCPUs (AMD EPYC, Intel Xeon).", "r²SCAN single points of the bulk references in our DFT code, 2 runs (1 to 4 atoms): 4 to 7 s each on 16 vCPUs (AMD EPYC).", "r²SCAN relaxation of a contact's cell in our DFT code (154 atoms): 303 s on 32 vCPUs (Intel Xeon)."]}